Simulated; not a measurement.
{"formula": "Sr2FeF6", "space_group": "P2_1/c", "property": "band gap", "method": {"name": "HSE06, without phonons or spin–orbit coupling", "program": "dft", "known_error": "In our tests on 44 magnetic insulators of 3d metals, HSE06 missed the measured gap, mostly an edge of absorption, by 0.7 eV on average, and was usually too wide."}, "notes": ["Excitations within a partly filled d shell can absorb light far below this gap.", "Coordinates of k are in the reciprocal axes of the conventional cell.", "The remaining notes are on the crystal's structure and ground state.", "r²SCAN+U can choose the wrong magnetic order, or give one to a crystal that really has none."], "caution": "The crystal's structure or ground state is in some doubt; see the notes after the results.", "structure": {"cell": {"a": 5.436, "b": 6.588, "c": 9.025, "beta": 123.25}, "sites": [["Sr", "4e", 0.2843, 0.1063, 0.7405], ["Fe", "2a", 0, 0, 0], ["F", "4e", 0.1201, 0.0453, 0.2475], ["F", "4e", 0.2008, 0.7077, 0.0641], ["F", "4e", 0.3727, 0.1516, 0.0519]], "relaxed_in": "r²SCAN+U (U = 2.5 eV on Fe)", "starting_structure": "a calculated one from the Alexandria database"}, "values": {"band_gap_eV": 4.3, "gap_type": "direct", "valence_top_at": "zone-boundary point k = (0, 0.5, 0.5)", "conduction_bottom_at": "zone-boundary point k = (0, 0.5, 0.5)", "least_direct_gap_eV": 4.3, "sizes_of_the_largest_moments_within_atomic_spheres_μB": {"Fe": 3.42}}, "ground_state": {"method": "r²SCAN+U", "program": "dft", "energy_above_hull_meV_per_atom": 66, "band_gap_eV": 3.56, "magnetic_order": "ferromagnetic", "kind_of_order_is_decided_in_this_method": false}, "notes_on_the_results": {"notes": ["Both edges belong to the minority spin.", "The valence bands are as high at the zone-boundary point k = (0, 0.5, 0), to within 0.01 eV.", "The conduction bands are as low at a point near k = (0, 0.33, 0), to within 0.01 eV.", "The remaining notes are on the crystal's structure and ground state.", "The magnetic order is undecided, since the lowest states are too close to rank with confidence."]}, "run_times": {"this_property": ["HSE06 single point with band energies (18 atoms, 24 k-points, bands at 7 k-points, spin-polarised): 50 s on 16 vCPUs (AMD EPYC)."]}}